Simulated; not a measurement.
{"material": "amorphous Dy₀.₉Hf₀.₁O₁.₅₅ on GaP", "family": "amorphous insulators on silicon, germanium and other cubic channels", "design": {"channel": "GaP", "host": "Dy", "guest": "Hf", "share": 0.1, "nitrogen": 0}, "what": "one cell of amorphous Dy₀.₉Hf₀.₁O₁.₅₅", "formula": "Dy34Hf4O59", "method": "Quenched from the melt with the learned potential PET-MAD, which also gave the vibrations, and relaxed with its cell in r²SCAN (our DFT code). The gap with vibrations is from one snapshot, so its difference from the gap at rest is noisy. A gap is at Γ. It passes over one filled level for every 20 anions, and up to as many empty ones that are spread over fewer than ten atoms. The optical permittivity is from r²SCAN in VASP.", "check_against_measurements": {"summary": "This method failed its check, against internal photoemission from one group on 12 channels and photoemission from seven groups on silicon. Between channels, a change in the insulator's conduction edge over the channel's valence edge was 0.68 eV off (root mean square), where 0.5 was allowed and predicting no change gives 0.70. A change of insulator was 0.69 eV off for electrons, against 0.64, and 0.87 for holes, against 0.92. Without silica, both were about twice as far off as predicting no change. Against internal photoemission, the conduction edges of insulators other than silica lay 0.5 eV too low on silicon, on average, and 0.5 eV too high on germanium. Barriers for holes were 0.7 eV too high on average, and Al₂O₃'s and HfO₂'s on silicon 0.9 to 2.3 eV too high. Nine of the alloy channels weren't compared, SiGe among them. The channel's gap, which the barrier for electrons subtracts, is unchecked, as are the density, the permittivity and the bonds.", "properties": {}}, "known_limit": "Where our DFT code holds a lanthanide's 4f shell in the core, it uses pslibrary's PAW files with an added f projector. That projector was set by agreement with VASP, so a repeat in VASP isn't wholly independent.", "caveats": ["The learned potential treated Dy as Y. DFT has Dy with its 4f shell in the core, so the edges leave out any 4f levels.", "By our own rule, a cell is partly crystallised if its cations' strongest Bragg peak is over half a perfect crystal's. Glassy ones have 0.15 to 0.4 of it, and some lie between.", "The hybrid's gaps of these glasses can miss those of real films by about 2 eV either way. Silica's is 9.9 eV against a measured 8.9 (Afanas'ev and Stesmans, 2000)."], "quench_ps": 13.8, "partly_crystallised": false, "density_g_cm3": 8.239, "optical_permittivity_zz": 3.834, "gap_ev": {"r2scan": 3.921, "hse06": 4.901, "dielectric_dependent_pbe0": 5.727, "dielectric_dependent_pbe0_with_vibrations": 5.563}, "cations": {"Dy": {"anions_around": 6.088, "median_bond_angstrom": 2.268}, "Hf": {"anions_around": 5.5, "median_bond_angstrom": 2.055}}, "largest_force_left_ev_angstrom": 0.019, "structure_from_learned_potential": {"lattice_angstrom": [[11.329, 0.0, 0.0], [0.0, 11.329, 0.0], [0.0, 0.0, 11.329]], "sites_fractional": [["Dy", 0.6963, 0.4962, 0.137], ["O", 0.2634, 0.4165, 0.7336], ["Dy", 0.9141, 0.3655, 0.9373], ["O", 0.7169, 0.6958, 0.7193], ["O", 0.8435, 0.8606, 0.1458], ["O", 0.2274, 0.705, 0.8242], ["Dy", 0.4792, 0.933, 0.378], ["Dy", 0.2235, 0.8925, 0.1666], ["Dy", 0.1281, 0.0151, 0.4839], ["Dy", 0.8446, 0.8077, 0.3364], ["Dy", 0.6678, 0.9274, 0.0917], ["Dy", 0.9553, 0.9736, 0.0314], ["Dy", 0.1226, 0.2249, 0.194], ["O", 0.1759, 0.8608, 0.6151], ["O", 0.3831, 0.0739, 0.2838], ["O", 0.9405, 0.4619, 0.7718], ["Hf", 0.4259, 0.88, 0.9401], ["O", 0.547, 0.6058, 0.3992], ["Dy", 0.1759, 0.126, 0.9276], ["O", 0.838, 0.6189, 0.2202], ["O", 0.3568, 0.7695, 0.064], ["O", 0.3295, 0.8227, 0.3153], ["O", 0.0593, 0.2546, 0.8282], ["O", 0.2933, 0.3184, 0.2676], ["Dy", 0.4499, 0.6896, 0.2266], ["O", 0.273, 0.365, 0.5055], ["Dy", 0.0785, 0.8259, 0.7912], ["Hf", 0.3314, 0.7649, 0.6585], ["O", 0.5488, 0.3899, 0.258], ["Dy", 0.5953, 0.6048, 0.8751], ["O", 0.5295, 0.4394, 0.7775], ["O", 0.3098, 0.9927, 0.017], ["O", 0.952, 0.2089, 0.0821], ["O", 0.3188, 0.4806, 0.9628], ["O", 0.7517, 0.3368, 0.055], ["Dy", 0.6098, 0.7147, 0.5571], ["O", 0.7784, 0.3989, 0.3255], ["O", 0.5031, 0.2821, 0.0149], ["O", 0.9635, 0.4438, 0.5102], ["Hf", 0.6194, 0.4447, 0.4103], ["Dy", 0.3917, 0.3283, 0.8637], ["O", 0.1115, 0.0419, 0.1205], ["O", 0.4532, 0.8501, 0.5581], ["O", 0.5171, 0.3484, 0.5171], ["Dy", 0.6578, 0.1833, 0.9456], ["O", 0.2911, 0.1155, 0.5475], ["O", 0.0405, 0.0058, 0.8541], ["Dy", 0.7551, 0.8639, 0.8126], ["O", 0.3749, 0.9036, 0.7767], ["O", 0.5293, 0.0184, 0.975], ["Dy", 0.9096, 0.1339, 0.7469], ["O", 0.0973, 0.1569, 0.3669], ["O", 0.6933, 0.4965, 0.5689], ["O", 0.0488, 0.5399, 0.9796], ["O", 0.7659, 0.5719, 0.9695], ["O", 0.878, 0.6628, 0.4622], ["O", 0.0302, 0.3803, 0.2881], ["Dy", 0.7286, 0.051, 0.5102], ["O", 0.7825, 0.0194, 0.9407], ["O", 0.2981, 0.5625, 0.208], ["O", 0.035, 0.1425, 0.5964], ["O", 0.5931, 0.8007, 0.9278], ["Dy", 0.9199, 0.678, 0.044], ["O", 0.4689, 0.6553, 0.6936], ["Dy", 0.8622, 0.5677, 0.6407], ["Dy", 0.3871, 0.2255, 0.4144], ["Dy", 0.1166, 0.5298, 0.7909], ["O", 0.537, 0.0883, 0.4994], ["Dy", 0.1865, 0.255, 0.6545], ["Dy", 0.9458, 0.2532, 0.4561], ["O", 0.5333, 0.5724, 0.0786], ["Dy", 0.6593, 0.321, 0.6796], ["O", 0.2652, 0.6301, 0.5534], ["Dy", 0.3982, 0.4116, 0.1282], ["O", 0.6511, 0.112, 0.1472], ["Dy", 0.3944, 0.4856, 0.6148], ["O", 0.8331, 0.12, 0.3643], ["O", 0.5664, 0.8446, 0.2268], ["Dy", 0.085, 0.7186, 0.4987], ["O", 0.0243, 0.6741, 0.6801], ["O", 0.7977, 0.2193, 0.5871], ["O", 0.8078, 0.9794, 0.6738], ["O", 0.6908, 0.8631, 0.4473], ["O", 0.3009, 0.168, 0.784], ["O", 0.2716, 0.2427, 0.0449], ["Dy", 0.4271, 0.1269, 0.1062], ["O", 0.0155, 0.8741, 0.4043], ["O", 0.0928, 0.7855, 0.0698], ["O", 0.0775, 0.6121, 0.3383], ["Dy", 0.7963, 0.221, 0.2041], ["Dy", 0.4326, 0.062, 0.6718], ["Dy", 0.2046, 0.4679, 0.3547], ["O", 0.9131, 0.8035, 0.8966], ["Hf", 0.9264, 0.5197, 0.3499], ["O", 0.7865, 0.2655, 0.826], ["O", 0.5505, 0.1853, 0.7663], ["Dy", 0.2232, 0.628, 0.0312]]}, "structure_after_r2scan": {"lattice_angstrom": [[11.168, 0.053, 0.046], [0.053, 11.458, 0.076], [0.046, 0.076, 11.314]], "sites_fractional": [["Dy", 0.6962, 0.4953, 0.1349], ["O", 0.2632, 0.4138, 0.7334], ["Dy", 0.9154, 0.3652, 0.9346], ["O", 0.7192, 0.6937, 0.7205], ["O", 0.8402, 0.8523, 0.1432], ["O", 0.232, 0.7097, 0.8271], ["Dy", 0.4761, 0.9311, 0.3781], ["Dy", 0.2209, 0.8946, 0.1689], ["Dy", 0.1275, 0.017, 0.4855], ["Dy", 0.8479, 0.8062, 0.3357], ["Dy", 0.6671, 0.9286, 0.0902], ["Dy", 0.959, 0.9565, 0.0272], ["Dy", 0.1247, 0.2261, 0.1951], ["O", 0.1796, 0.8609, 0.6132], ["O", 0.3765, 0.0728, 0.2862], ["O", 0.9535, 0.463, 0.7709], ["Hf", 0.4251, 0.8825, 0.9423], ["O", 0.5474, 0.6061, 0.399], ["Dy", 0.169, 0.1268, 0.9302], ["O", 0.8367, 0.6139, 0.2197], ["O", 0.3546, 0.7731, 0.0679], ["O", 0.3252, 0.8202, 0.3199], ["O", 0.0522, 0.2474, 0.8271], ["O", 0.2984, 0.318, 0.2657], ["Dy", 0.449, 0.6896, 0.2286], ["O", 0.2729, 0.3641, 0.5069], ["Dy", 0.0812, 0.8258, 0.7869], ["Hf", 0.3374, 0.7644, 0.6604], ["O", 0.5522, 0.3991, 0.2555], ["Dy", 0.5924, 0.6041, 0.8724], ["O", 0.5278, 0.4388, 0.7776], ["O", 0.3075, 0.9945, 0.0195], ["O", 0.9589, 0.2302, 0.0849], ["O", 0.3156, 0.4825, 0.9598], ["O", 0.7473, 0.3373, 0.0511], ["Dy", 0.6159, 0.7123, 0.5541], ["O", 0.7821, 0.3945, 0.3275], ["O", 0.5025, 0.2814, 0.0168], ["O", 0.9591, 0.441, 0.5123], ["Hf", 0.6212, 0.4454, 0.4106], ["Dy", 0.3896, 0.3257, 0.8643], ["O", 0.1035, 0.0433, 0.1206], ["O", 0.4592, 0.8441, 0.5562], ["O", 0.5186, 0.3467, 0.5152], ["Dy", 0.6579, 0.183, 0.9456], ["O", 0.2879, 0.1174, 0.5522], ["O", 0.0422, 0.002, 0.8511], ["Dy", 0.7535, 0.8593, 0.8123], ["O", 0.3791, 0.9037, 0.7764], ["O", 0.5283, 0.0204, 0.9729], ["Dy", 0.9041, 0.128, 0.7492], ["O", 0.0994, 0.1604, 0.37], ["O", 0.6925, 0.4977, 0.5691], ["O", 0.0512, 0.5463, 0.98], ["O", 0.7672, 0.5704, 0.9659], ["O", 0.8779, 0.6624, 0.4629], ["O", 0.0356, 0.3833, 0.2905], ["Dy", 0.7268, 0.0495, 0.5079], ["O", 0.7865, 0.0181, 0.9372], ["O", 0.2987, 0.5628, 0.2066], ["O", 0.0305, 0.1397, 0.5971], ["O", 0.5928, 0.8016, 0.9292], ["Dy", 0.9169, 0.6741, 0.0427], ["O", 0.4736, 0.653, 0.6957], ["Dy", 0.8658, 0.567, 0.6428], ["Dy", 0.3854, 0.2233, 0.4178], ["Dy", 0.126, 0.5364, 0.7931], ["O", 0.533, 0.0864, 0.5003], ["Dy", 0.1798, 0.2562, 0.6564], ["Dy", 0.9422, 0.2533, 0.4563], ["O", 0.5315, 0.5741, 0.0743], ["Dy", 0.6592, 0.3215, 0.6791], ["O", 0.2676, 0.6303, 0.5611], ["Dy", 0.4009, 0.4134, 0.1258], ["O", 0.6541, 0.1111, 0.1445], ["Dy", 0.3963, 0.4852, 0.6157], ["O", 0.8319, 0.1234, 0.3633], ["O", 0.559, 0.8486, 0.2233], ["Dy", 0.091, 0.7203, 0.4971], ["O", 0.0263, 0.6763, 0.6783], ["O", 0.7939, 0.2137, 0.5876], ["O", 0.8011, 0.9771, 0.6735], ["O", 0.6925, 0.8642, 0.4419], ["O", 0.2967, 0.1693, 0.7854], ["O", 0.2706, 0.2416, 0.0435], ["Dy", 0.4242, 0.1266, 0.1072], ["O", 0.0174, 0.8752, 0.4033], ["O", 0.0901, 0.7909, 0.0689], ["O", 0.0795, 0.6111, 0.3407], ["Dy", 0.7973, 0.2243, 0.2013], ["Dy", 0.4304, 0.0657, 0.6767], ["Dy", 0.2062, 0.4644, 0.3536], ["O", 0.9139, 0.8007, 0.8949], ["Hf", 0.9275, 0.5194, 0.3521], ["O", 0.7865, 0.2676, 0.8242], ["O", 0.5466, 0.1901, 0.7681], ["Dy", 0.2245, 0.6311, 0.0335]]}, "run_times": ["r²SCAN and HSE06 on the channel's crystal in our DFT code (8 atoms): 15 s on 16 vCPUs (AMD EPYC).", "melt, quench and vibrations of the glass with PET-MAD, 6 runs (97 atoms): 1,335 to 1,439 s each on 4 vCPUs (AMD EPYC).", "r²SCAN relaxation of the glass in our DFT code, 6 runs (97 atoms): 155 to 1,156 s each on 16 vCPUs (AMD EPYC, Intel Xeon).", "levels of the glass in our DFT code, once with HSE06 and twice with dielectric-dependent PBE0, 6 runs (97 atoms): 269 to 826 s each on 16 vCPUs (AMD EPYC, Intel Xeon).", "melt and quench of the insulator on the channel with PET-MAD, 10 runs (212 atoms): 507 to 1,205 s each on 16 vCPUs (AMD EPYC, Intel Xeon).", "r²SCAN relaxation of the stack in our DFT code, 10 runs (212 atoms): 209 to 507 s each on 16 vCPUs (AMD EPYC, Intel Xeon)."]}